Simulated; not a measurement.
{"formula": "Sr2Y4Cu2Fe2O13", "space_group": "C2/c", "property": "magnetic ground state among collinear orders", "method": {"name": "r²SCAN+U (U = 3 eV on Cu and 2.5 eV on Fe)", "program": "dft", "known_error": "On oxides and halides with a U in our tests, it told rightly whether a magnet has a net moment or is an antiferromagnet in 158 of 184, missed measured ordered moments by 0.3 μB on average, and gave an order to 10 of 11 that really have none. Its competing phases and elements may have used any of our builds. Put on one zero, their energies agreed within 0.13 meV per atom in nine of ten, but about one magnetic run in fifty ended in another state."}, "notes": ["The moments are spins alone, and a site's is that within a sphere whose radius is about 0.4 of its atom's shortest bond.", "A label such as O3 counts that element's sites, in the structure's order.", "In our tests on ten oxides and oxychlorides of divalent Cu, the gap in r²SCAN with a U missed measured ones by 0.4 eV on average, and was from 1.0 too narrow to 0.4 too wide.", "Where Cu is beyond divalent, the gap and the moments can be false: r²SCAN with a U gave both to LaCuO₃, whose films are paramagnetic metals (Wang et al., arXiv:2504.07369, 2025)."], "caution": "Some of these results are doubtful; see the notes after them.", "structure": {"cell": {"a": 22.833, "b": 5.415, "c": 10.721, "beta": 117.48}, "sites": [["Sr", "8f", 0.2497, 0.0433, 0.3659], ["Y", "8f", 0.0659, 0.039, 0.1766], ["Y", "8f", 0.0659, 0.4553, 0.4537], ["Cu", "8f", 0.147, 0.0344, 0.0133], ["Fe", "8f", 0.1556, 0.4673, 0.7888], ["O", "4e", 0, 0.2476, 0.25], ["O", "8f", 0.0001, 0.2503, 0.5275], ["O", "8f", 0.1048, 0.2589, 0.8509], ["O", "8f", 0.1406, 0.2959, 0.1383], ["O", "8f", 0.1432, 0.2085, 0.646], ["O", "8f", 0.1442, 0.2471, 0.3926], ["O", "8f", 0.2465, 0.4447, 0.8877]], "relaxed_in": "r²SCAN+U (U = 3 eV on Cu and 2.5 eV on Fe)", "starting_structure": "a calculated one from the Materials Project"}, "values": {"magnetic_order": "antiferromagnetic", "kind_of_order_is_decided_in_this_method": true, "net_moment_μB_per_formula_unit": 0.0, "site_moments_μB": {"Cu": [0.62, -0.62], "Fe": [3.68, -3.68], "O3": [0.05, -0.05], "O4": [0.04, -0.04], "O7": [0.2, -0.2]}, "list_of_orders": [{"order": "the ground state's order (spins opposed in all of the Cu–Fe pairs at 3.42 Å, all at 3.95 Å, 2/3 at 3.97 Å and all of the Cu–Cu pairs at 6.51 Å)", "energy_meV_per_magnetic_atom": -161}, {"order": "spins opposed in all of the Cu–Fe pairs at 3.42 Å, all at 3.95 Å, 2/3 at 3.97 Å and none of the Cu–Cu pairs at 6.51 Å", "energy_meV_per_magnetic_atom": -161}, {"order": "spins opposed in all of the Cu–Fe pairs at 3.42 Å, all at 3.95 Å, all at 3.97 Å and all of the Cu–Cu pairs at 6.51 Å", "energy_meV_per_magnetic_atom": -154}, {"order": "Cu opposed to Fe (spins opposed in all of the Cu–Fe pairs at 3.42 Å, all at 3.95 Å, all at 3.97 Å and none of the Cu–Cu pairs at 6.51 Å)", "energy_meV_per_magnetic_atom": -154}, {"order": "parallel spins (0.7 μB on Cu)", "energy_meV_per_magnetic_atom": 0}]}, "ground_state": {"method": "r²SCAN+U", "program": "dft", "energy_above_hull_meV_per_atom": 3}, "notes_on_the_results": {"notes": ["By their coarse meshes of k-points, the list's energies can be several meV off.", "Spins are opposed in all of the Cu–Fe pairs at 3.43 Å and in all at 3.95 Å. The spins form alternating (1 0 −1) layers, 2.5 to 2.9 Å apart. The pairs that O bridges at over 140° are Cu–O–Fe at 3.95 Å (167 to 172°), all opposed; and Cu–O–Fe at 4.00 Å (172°), all parallel.", "This is the lowest state found from 25 collinear starts. The list's distances and energies, per Cu or Fe atom, are from rougher runs with fewer k-points, on the structure relaxed from parallel spins. With the two compared states relaxed and with the full k-points, this state lies 166 meV per Cu or Fe atom below parallel spins. The list leaves out further states, from −120 up.", "The electrons with a U may settle in several states, and this is the lowest that a search found in this cell."]}}